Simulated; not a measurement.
{"series": "on several surfaces: Hf(NEtMe)₄ binds at X–H and loses NEtMe as HNEtMe", "what_changes": "the surface", "about": "These values are gathered from the members' own records, and the series may have further members that aren't given here. A pair of members is compared in the methods that have both. The methods disagree on it if two put it in opposite orders, each by more than any stated margin, and it's otherwise too close to tell if one is within that margin. Signs are counted likewise. A percentage is null where the mean size is within the margin. Agreement between methods doesn't show that they're right.", "quantities": [{"quantity": "the barrier from the lowest earlier minimum on the surface to the saddle, in eV", "methods_and_checks": ["Plane-wave PAW DFT on slabs in VASP 6.6.1, with no zero-point terms. A learned potential proposed the structures, r²SCAN+rVV10 converged them, and any other method is a single point on those. This sort of step missed our check against measurements. Against 4 measured apparent activation energies, of silanes with silica's OH and of water with Al–CH₃, with zero-point terms added, r²SCAN+rVV10 was off by 0.27 eV on average (31% of their mean size), and too low in 2. On the same structures the error was 0.26 eV (30%) in HSE06-D3(BJ), 0.28 eV (33%) in rev-vdW-DF2, 0.48 eV (56%) in RPBE. Of 5 differences over 0.3 eV between those cases, r²SCAN+rVV10 had the right sign in 3, and was off by 0.45 eV (55%) on average. One reference was measured in supercritical CO₂, and one is our slope through two measured rates. No barrier of a metal precursor, or on a nitride, was checked. As a rough test of energies, one molecule's ligand exchanges in r²SCAN+rVV10 released this share of a whole cycle's measured heat, which includes the film's condensation: 72% for Al₂O₃. These checks, and any counts of repeated searches, are from calculations in our DFT code, another code. On our DFT code's structures for 81 cases, VASP's barriers and energies differed from that code's by a mean 0.016 eV in r²SCAN+rVV10 (1.4% of their mean size), by 0.009 eV or less in HSE06-D3(BJ) and RPBE (under 1%), and by 0.031 eV in rev-vdW-DF2 (3%). In the 38 quickest of 64 cases that were repeated whole, r²SCAN+rVV10's values differed by a median 0.013 eV (1%). But three of those searches ended with another path or site, and had values up to fourfold, or 1.5 eV, apart. RPBE has no dispersion term, so can put a state that dispersion binds, as it does a large adsorbed molecule, far too high. The methods' agreement is therefore also counted without it."], "members": [{"member": "amorphous HfO₂ with 6.7 OH per nm²", "note": "A path with no barrier was found."}, {"member": "amorphous InGaZnO₄ with 6.9 OH per nm²", "note": "Its own record lists a doubt. Its largest rise ends at a product far above its lowest. It lies at whichever site of one amorphous patch its own search chose, so a difference from another member can be that of their sites.", "r²SCAN+rVV10": 0.55, "HSE06-D3(BJ)": 0.44, "rev-vdW-DF2": 0.5, "RPBE": 0.27}, {"member": "amorphous Ta₂O₅ with 4.7 OH per nm²", "note": "A path with no barrier was found."}, {"member": "hydroxylated monoclinic HfO₂(-111), with 2.3 terminal OH, 2.3 bridging OH and 2.3 H₂O per nm²", "note": "Its own record lists a doubt. Its largest rise ends at a product far above its lowest.", "r²SCAN+rVV10": 0.07, "HSE06-D3(BJ)": 0.07, "rev-vdW-DF2": 0.09, "RPBE": 0.25}, {"member": "hydroxylated monoclinic ZrO₂(001), with 7.5 bridging OH per nm²", "note": "Its own record lists a doubt. Its largest rise ends at a product far above its lowest.", "r²SCAN+rVV10": 0.07, "HSE06-D3(BJ)": 0.06, "rev-vdW-DF2": 0.02, "RPBE": -0.07}], "agreement": {"margin": 0.03, "all methods but RPBE": {"on_each_member's_sign": {"agree": 2, "disagree": 0, "too_close_to_tell": 1}, "on_each_pair's_order": {"agree": 2, "disagree": 0, "too_close_to_tell": 1}}, "all methods": {"on_each_member's_sign": {"agree": 2, "disagree": 1}, "on_each_pair's_order": {"agree": 1, "disagree": 0, "too_close_to_tell": 2}}, "HSE06-D3(BJ) against r²SCAN+rVV10": {"on_each_member's_sign": {"agree": 3, "disagree": 0}, "on_each_pair's_order": {"agree": 2, "disagree": 0, "too_close_to_tell": 1}, "mean_difference": -0.04, "mean_absolute_difference_as_percent_of_the_mean_size": 17.4, "mean_absolute_difference_in_changes_between_members_as_percent_of_their_mean_size": 22.9}, "rev-vdW-DF2 against r²SCAN+rVV10": {"on_each_member's_sign": {"agree": 2, "disagree": 0, "too_close_to_tell": 1}, "on_each_pair's_order": {"agree": 2, "disagree": 0, "too_close_to_tell": 1}, "mean_difference": -0.0267, "mean_absolute_difference_as_percent_of_the_mean_size": 17.4, "mean_absolute_difference_in_changes_between_members_as_percent_of_their_mean_size": 14.6}, "RPBE against r²SCAN+rVV10": {"on_each_member's_sign": {"agree": 2, "disagree": 1}, "on_each_pair's_order": {"agree": 1, "disagree": 0, "too_close_to_tell": 2}, "mean_difference": -0.08, "mean_absolute_difference_as_percent_of_the_mean_size": 87.0, "mean_absolute_difference_in_changes_between_members_as_percent_of_their_mean_size": 95.8}}}, {"quantity": "the largest rise on the whole way from the reactants to the products, any desorption included, in eV", "methods_and_checks": ["Plane-wave PAW DFT on slabs in VASP 6.6.1, with no zero-point terms. A learned potential proposed the structures, r²SCAN+rVV10 converged them, and any other method is a single point on those. This sort of step missed our check against measurements. Against 4 measured apparent activation energies, of silanes with silica's OH and of water with Al–CH₃, with zero-point terms added, r²SCAN+rVV10 was off by 0.27 eV on average (31% of their mean size), and too low in 2. On the same structures the error was 0.26 eV (30%) in HSE06-D3(BJ), 0.28 eV (33%) in rev-vdW-DF2, 0.48 eV (56%) in RPBE. Of 5 differences over 0.3 eV between those cases, r²SCAN+rVV10 had the right sign in 3, and was off by 0.45 eV (55%) on average. One reference was measured in supercritical CO₂, and one is our slope through two measured rates. No barrier of a metal precursor, or on a nitride, was checked. As a rough test of energies, one molecule's ligand exchanges in r²SCAN+rVV10 released this share of a whole cycle's measured heat, which includes the film's condensation: 72% for Al₂O₃. These checks, and any counts of repeated searches, are from calculations in our DFT code, another code. On our DFT code's structures for 81 cases, VASP's barriers and energies differed from that code's by a mean 0.016 eV in r²SCAN+rVV10 (1.4% of their mean size), by 0.009 eV or less in HSE06-D3(BJ) and RPBE (under 1%), and by 0.031 eV in rev-vdW-DF2 (3%). In the 38 quickest of 64 cases that were repeated whole, r²SCAN+rVV10's values differed by a median 0.013 eV (1%). But three of those searches ended with another path or site, and had values up to fourfold, or 1.5 eV, apart. RPBE has no dispersion term, so can put a state that dispersion binds, as it does a large adsorbed molecule, far too high. The methods' agreement is therefore also counted without it."], "members": [{"member": "amorphous HfO₂ with 6.7 OH per nm²", "note": "A path with no barrier was found. The rise from the adsorbed complex is unknown."}, {"member": "amorphous InGaZnO₄ with 6.9 OH per nm²", "note": "Its own record lists a doubt. Its largest rise ends at a product far above its lowest. It lies at whichever site of one amorphous patch its own search chose, so a difference from another member can be that of their sites.", "r²SCAN+rVV10": 1.21, "HSE06-D3(BJ)": 1.05, "rev-vdW-DF2": 1.07, "RPBE": 0.84}, {"member": "amorphous Ta₂O₅ with 4.7 OH per nm²", "note": "No saddle was found. It lies at whichever site of one amorphous patch its own search chose, so a difference from another member can be that of their sites. DFT also found a path with no barrier, whose end or products lie higher.", "r²SCAN+rVV10": 0.9, "HSE06-D3(BJ)": 0.76, "rev-vdW-DF2": 0.73, "RPBE": 0.18}, {"member": "hydroxylated monoclinic HfO₂(-111), with 2.3 terminal OH, 2.3 bridging OH and 2.3 H₂O per nm²", "note": "Its own record lists a doubt. Its largest rise ends at a product far above its lowest.", "r²SCAN+rVV10": 0.9, "HSE06-D3(BJ)": 0.7, "rev-vdW-DF2": 0.81, "RPBE": 1.27}, {"member": "hydroxylated monoclinic ZrO₂(001), with 7.5 bridging OH per nm²", "note": "Its own record lists a doubt. Its largest rise ends at a product far above its lowest.", "r²SCAN+rVV10": 1.01, "HSE06-D3(BJ)": 0.87, "rev-vdW-DF2": 0.85, "RPBE": 1.81}], "agreement": {"margin": 0.03, "all methods but RPBE": {"on_each_member's_sign": {"agree": 4, "disagree": 0}, "on_each_pair's_order": {"agree": 5, "disagree": 1}}, "all methods": {"on_each_member's_sign": {"agree": 4, "disagree": 0}, "on_each_pair's_order": {"agree": 3, "disagree": 3}}, "HSE06-D3(BJ) against r²SCAN+rVV10": {"on_each_member's_sign": {"agree": 4, "disagree": 0}, "on_each_pair's_order": {"agree": 5, "disagree": 0, "too_close_to_tell": 1}, "mean_difference": -0.16, "mean_absolute_difference_as_percent_of_the_mean_size": 15.9, "mean_absolute_difference_in_changes_between_members_as_percent_of_their_mean_size": 19.2}, "rev-vdW-DF2 against r²SCAN+rVV10": {"on_each_member's_sign": {"agree": 4, "disagree": 0}, "on_each_pair's_order": {"agree": 5, "disagree": 0, "too_close_to_tell": 1}, "mean_difference": -0.14, "mean_absolute_difference_as_percent_of_the_mean_size": 13.9, "mean_absolute_difference_in_changes_between_members_as_percent_of_their_mean_size": 25.0}, "RPBE against r²SCAN+rVV10": {"on_each_member's_sign": {"agree": 4, "disagree": 0}, "on_each_pair's_order": {"agree": 3, "disagree": 2, "too_close_to_tell": 1}, "mean_difference": 0.02, "mean_absolute_difference_as_percent_of_the_mean_size": 56.2, "mean_absolute_difference_in_changes_between_members_as_percent_of_their_mean_size": 509.6}}}, {"quantity": "the saddle's energy from the gas, in eV", "methods_and_checks": ["Plane-wave PAW DFT on slabs in VASP 6.6.1, with no zero-point terms. A learned potential proposed the structures, r²SCAN+rVV10 converged them, and any other method is a single point on those. This sort of step missed our check against measurements. Against 4 measured apparent activation energies, of silanes with silica's OH and of water with Al–CH₃, with zero-point terms added, r²SCAN+rVV10 was off by 0.27 eV on average (31% of their mean size), and too low in 2. On the same structures the error was 0.26 eV (30%) in HSE06-D3(BJ), 0.28 eV (33%) in rev-vdW-DF2, 0.48 eV (56%) in RPBE. Of 5 differences over 0.3 eV between those cases, r²SCAN+rVV10 had the right sign in 3, and was off by 0.45 eV (55%) on average. One reference was measured in supercritical CO₂, and one is our slope through two measured rates. No barrier of a metal precursor, or on a nitride, was checked. As a rough test of energies, one molecule's ligand exchanges in r²SCAN+rVV10 released this share of a whole cycle's measured heat, which includes the film's condensation: 72% for Al₂O₃. These checks, and any counts of repeated searches, are from calculations in our DFT code, another code. On our DFT code's structures for 81 cases, VASP's barriers and energies differed from that code's by a mean 0.016 eV in r²SCAN+rVV10 (1.4% of their mean size), by 0.009 eV or less in HSE06-D3(BJ) and RPBE (under 1%), and by 0.031 eV in rev-vdW-DF2 (3%). In the 38 quickest of 64 cases that were repeated whole, r²SCAN+rVV10's values differed by a median 0.013 eV (1%). But three of those searches ended with another path or site, and had values up to fourfold, or 1.5 eV, apart. RPBE has no dispersion term, so can put a state that dispersion binds, as it does a large adsorbed molecule, far too high. The methods' agreement is therefore also counted without it."], "members": [{"member": "amorphous HfO₂ with 6.7 OH per nm²", "note": "A path with no barrier was found."}, {"member": "amorphous InGaZnO₄ with 6.9 OH per nm²", "note": "Its own record lists a doubt. Its largest rise ends at a product far above its lowest. It lies at whichever site of one amorphous patch its own search chose, so a difference from another member can be that of their sites.", "r²SCAN+rVV10": -1.9, "HSE06-D3(BJ)": -1.89, "rev-vdW-DF2": -1.58, "RPBE": 0.84}, {"member": "amorphous Ta₂O₅ with 4.7 OH per nm²", "note": "A path with no barrier was found."}, {"member": "hydroxylated monoclinic HfO₂(-111), with 2.3 terminal OH, 2.3 bridging OH and 2.3 H₂O per nm²", "note": "Its own record lists a doubt. Its largest rise ends at a product far above its lowest.", "r²SCAN+rVV10": -1.49, "HSE06-D3(BJ)": -1.57, "rev-vdW-DF2": -1.14, "RPBE": 1.27}, {"member": "hydroxylated monoclinic ZrO₂(001), with 7.5 bridging OH per nm²", "note": "Its own record lists a doubt. Its largest rise ends at a product far above its lowest.", "r²SCAN+rVV10": -2.3, "HSE06-D3(BJ)": -2.43, "rev-vdW-DF2": -1.87, "RPBE": 1.73}], "agreement": {"margin": 0.03, "all methods but RPBE": {"on_each_member's_sign": {"agree": 3, "disagree": 0}, "on_each_pair's_order": {"agree": 3, "disagree": 0}}, "all methods": {"on_each_member's_sign": {"agree": 0, "disagree": 3}, "on_each_pair's_order": {"agree": 1, "disagree": 2}}, "HSE06-D3(BJ) against r²SCAN+rVV10": {"on_each_member's_sign": {"agree": 3, "disagree": 0}, "on_each_pair's_order": {"agree": 3, "disagree": 0}, "mean_difference": -0.0667, "mean_absolute_difference_as_percent_of_the_mean_size": 3.9, "mean_absolute_difference_in_changes_between_members_as_percent_of_their_mean_size": 17.3}, "rev-vdW-DF2 against r²SCAN+rVV10": {"on_each_member's_sign": {"agree": 3, "disagree": 0}, "on_each_pair's_order": {"agree": 3, "disagree": 0}, "mean_difference": 0.367, "mean_absolute_difference_as_percent_of_the_mean_size": 19.3, "mean_absolute_difference_in_changes_between_members_as_percent_of_their_mean_size": 13.6}, "RPBE against r²SCAN+rVV10": {"on_each_member's_sign": {"agree": 0, "disagree": 3}, "on_each_pair's_order": {"agree": 1, "disagree": 2}, "mean_difference": 3.18, "mean_absolute_difference_as_percent_of_the_mean_size": 167.5, "mean_absolute_difference_in_changes_between_members_as_percent_of_their_mean_size": 159.3}}}, {"quantity": "the adsorption energy, in eV", "methods_and_checks": ["Plane-wave PAW DFT on slabs in VASP 6.6.1, with no zero-point terms. A learned potential proposed the structures, r²SCAN+rVV10 converged them, and any other method is a single point on those. This sort of step missed our check against measurements. Against 4 measured apparent activation energies, of silanes with silica's OH and of water with Al–CH₃, with zero-point terms added, r²SCAN+rVV10 was off by 0.27 eV on average (31% of their mean size), and too low in 2. On the same structures the error was 0.26 eV (30%) in HSE06-D3(BJ), 0.28 eV (33%) in rev-vdW-DF2, 0.48 eV (56%) in RPBE. Of 5 differences over 0.3 eV between those cases, r²SCAN+rVV10 had the right sign in 3, and was off by 0.45 eV (55%) on average. One reference was measured in supercritical CO₂, and one is our slope through two measured rates. No barrier of a metal precursor, or on a nitride, was checked. As a rough test of energies, one molecule's ligand exchanges in r²SCAN+rVV10 released this share of a whole cycle's measured heat, which includes the film's condensation: 72% for Al₂O₃. These checks, and any counts of repeated searches, are from calculations in our DFT code, another code. On our DFT code's structures for 81 cases, VASP's barriers and energies differed from that code's by a mean 0.016 eV in r²SCAN+rVV10 (1.4% of their mean size), by 0.009 eV or less in HSE06-D3(BJ) and RPBE (under 1%), and by 0.031 eV in rev-vdW-DF2 (3%). In the 38 quickest of 64 cases that were repeated whole, r²SCAN+rVV10's values differed by a median 0.013 eV (1%). But three of those searches ended with another path or site, and had values up to fourfold, or 1.5 eV, apart. RPBE has no dispersion term, so can put a state that dispersion binds, as it does a large adsorbed molecule, far too high. The methods' agreement is therefore also counted without it."], "members": [{"member": "amorphous HfO₂ with 6.7 OH per nm²", "note": "Its own record lists a doubt. It lies at whichever site of one amorphous patch its own search chose, so a difference from another member can be that of their sites.", "r²SCAN+rVV10": -1.7, "HSE06-D3(BJ)": -1.79, "rev-vdW-DF2": -1.45, "RPBE": 0.49}, {"member": "amorphous InGaZnO₄ with 6.9 OH per nm²", "note": "Its own record lists a doubt. Its largest rise ends at a product far above its lowest. It lies at whichever site of one amorphous patch its own search chose, so a difference from another member can be that of their sites.", "r²SCAN+rVV10": -2.45, "HSE06-D3(BJ)": -2.33, "rev-vdW-DF2": -2.08, "RPBE": 0.57}, {"member": "hydroxylated monoclinic HfO₂(-111), with 2.3 terminal OH, 2.3 bridging OH and 2.3 H₂O per nm²", "note": "Its own record lists a doubt. In its adsorbed state a bond of the surface's own has already changed. Its largest rise ends at a product far above its lowest.", "r²SCAN+rVV10": -1.56, "HSE06-D3(BJ)": -1.64, "rev-vdW-DF2": -1.23, "RPBE": 1.02}, {"member": "hydroxylated monoclinic ZrO₂(001), with 7.5 bridging OH per nm²", "note": "Its own record lists a doubt. Its largest rise ends at a product far above its lowest.", "r²SCAN+rVV10": -2.37, "HSE06-D3(BJ)": -2.48, "rev-vdW-DF2": -1.89, "RPBE": 1.81}], "agreement": {"margin": 0.03, "all methods but RPBE": {"on_each_member's_sign": {"agree": 4, "disagree": 0}, "on_each_pair's_order": {"agree": 5, "disagree": 1}}, "all methods": {"on_each_member's_sign": {"agree": 0, "disagree": 4}, "on_each_pair's_order": {"agree": 2, "disagree": 4}}, "HSE06-D3(BJ) against r²SCAN+rVV10": {"on_each_member's_sign": {"agree": 4, "disagree": 0}, "on_each_pair's_order": {"agree": 5, "disagree": 1}, "mean_difference": -0.04, "mean_absolute_difference_as_percent_of_the_mean_size": 5.0, "mean_absolute_difference_in_changes_between_members_as_percent_of_their_mean_size": 21.0}, "rev-vdW-DF2 against r²SCAN+rVV10": {"on_each_member's_sign": {"agree": 4, "disagree": 0}, "on_each_pair's_order": {"agree": 6, "disagree": 0}, "mean_difference": 0.358, "mean_absolute_difference_as_percent_of_the_mean_size": 17.7, "mean_absolute_difference_in_changes_between_members_as_percent_of_their_mean_size": 21.9}, "RPBE against r²SCAN+rVV10": {"on_each_member's_sign": {"agree": 0, "disagree": 4}, "on_each_pair's_order": {"agree": 3, "disagree": 3}, "mean_difference": 2.99, "mean_absolute_difference_as_percent_of_the_mean_size": 148.1, "mean_absolute_difference_in_changes_between_members_as_percent_of_their_mean_size": 191.9}}}, {"quantity": "the reaction energy, in eV", "methods_and_checks": ["Plane-wave PAW DFT on slabs in VASP 6.6.1, with no zero-point terms. A learned potential proposed the structures, r²SCAN+rVV10 converged them, and any other method is a single point on those. This sort of step missed our check against measurements. Against 4 measured apparent activation energies, of silanes with silica's OH and of water with Al–CH₃, with zero-point terms added, r²SCAN+rVV10 was off by 0.27 eV on average (31% of their mean size), and too low in 2. On the same structures the error was 0.26 eV (30%) in HSE06-D3(BJ), 0.28 eV (33%) in rev-vdW-DF2, 0.48 eV (56%) in RPBE. Of 5 differences over 0.3 eV between those cases, r²SCAN+rVV10 had the right sign in 3, and was off by 0.45 eV (55%) on average. One reference was measured in supercritical CO₂, and one is our slope through two measured rates. No barrier of a metal precursor, or on a nitride, was checked. As a rough test of energies, one molecule's ligand exchanges in r²SCAN+rVV10 released this share of a whole cycle's measured heat, which includes the film's condensation: 72% for Al₂O₃. These checks, and any counts of repeated searches, are from calculations in our DFT code, another code. On our DFT code's structures for 81 cases, VASP's barriers and energies differed from that code's by a mean 0.016 eV in r²SCAN+rVV10 (1.4% of their mean size), by 0.009 eV or less in HSE06-D3(BJ) and RPBE (under 1%), and by 0.031 eV in rev-vdW-DF2 (3%). In the 38 quickest of 64 cases that were repeated whole, r²SCAN+rVV10's values differed by a median 0.013 eV (1%). But three of those searches ended with another path or site, and had values up to fourfold, or 1.5 eV, apart. RPBE has no dispersion term, so can put a state that dispersion binds, as it does a large adsorbed molecule, far too high. The methods' agreement is therefore also counted without it."], "members": [{"member": "amorphous HfO₂ with 6.7 OH per nm²", "note": "Its own record lists a doubt. In RPBE another of its products lies lower. It lies at whichever site of one amorphous patch its own search chose, so a difference from another member can be that of their sites.", "r²SCAN+rVV10": -2.42, "HSE06-D3(BJ)": -2.54, "rev-vdW-DF2": -2.08, "RPBE": -0.11}, {"member": "amorphous InGaZnO₄ with 6.9 OH per nm²", "note": "Its own record lists a doubt. Its largest rise ends at a product far above its lowest. It lies at whichever site of one amorphous patch its own search chose, so a difference from another member can be that of their sites.", "r²SCAN+rVV10": -2.95, "HSE06-D3(BJ)": -2.91, "rev-vdW-DF2": -2.64, "RPBE": -1.08}, {"member": "amorphous Ta₂O₅ with 4.7 OH per nm²", "note": "In HSE06-D3(BJ) another of its products lies lower. It lies at whichever site of one amorphous patch its own search chose, so a difference from another member can be that of their sites.", "r²SCAN+rVV10": -2.42, "HSE06-D3(BJ)": -2.48, "rev-vdW-DF2": -2.19, "RPBE": -0.77}, {"member": "hydroxylated monoclinic HfO₂(-111), with 2.3 terminal OH, 2.3 bridging OH and 2.3 H₂O per nm²", "note": "Its own record lists a doubt. Its largest rise ends at a product far above its lowest.", "r²SCAN+rVV10": -2.51, "HSE06-D3(BJ)": -2.53, "rev-vdW-DF2": -1.96, "RPBE": 0.35}, {"member": "hydroxylated monoclinic ZrO₂(001), with 7.5 bridging OH per nm²", "note": "Its own record lists a doubt. Its largest rise ends at a product far above its lowest.", "r²SCAN+rVV10": -2.79, "HSE06-D3(BJ)": -2.92, "rev-vdW-DF2": -2.38, "RPBE": -0.04}], "agreement": {"margin": 0.03, "all methods but RPBE": {"on_each_member's_sign": {"agree": 5, "disagree": 0}, "on_each_pair's_order": {"agree": 6, "disagree": 3, "too_close_to_tell": 1}}, "all methods": {"on_each_member's_sign": {"agree": 4, "disagree": 1}, "on_each_pair's_order": {"agree": 4, "disagree": 5, "too_close_to_tell": 1}}, "HSE06-D3(BJ) against r²SCAN+rVV10": {"on_each_member's_sign": {"agree": 5, "disagree": 0}, "on_each_pair's_order": {"agree": 7, "disagree": 0, "too_close_to_tell": 3}, "mean_difference": -0.058, "mean_absolute_difference_as_percent_of_the_mean_size": 2.8, "mean_absolute_difference_in_changes_between_members_as_percent_of_their_mean_size": 30.8}, "rev-vdW-DF2 against r²SCAN+rVV10": {"on_each_member's_sign": {"agree": 5, "disagree": 0}, "on_each_pair's_order": {"agree": 7, "disagree": 2, "too_close_to_tell": 1}, "mean_difference": 0.368, "mean_absolute_difference_as_percent_of_the_mean_size": 14.1, "mean_absolute_difference_in_changes_between_members_as_percent_of_their_mean_size": 51.7}, "RPBE against r²SCAN+rVV10": {"on_each_member's_sign": {"agree": 4, "disagree": 1}, "on_each_pair's_order": {"agree": 5, "disagree": 4, "too_close_to_tell": 1}, "mean_difference": 2.29, "mean_absolute_difference_as_percent_of_the_mean_size": 87.4, "mean_absolute_difference_in_changes_between_members_as_percent_of_their_mean_size": 230.8}}}]}